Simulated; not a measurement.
{"formula": "Y4Mg5Zr", "space_group": "P4/mmm", "property": "electric field gradients and quadrupole couplings", "method": {"name": "r²SCAN", "program": "dft", "known_error": "In our tests on 74 crystals, none a known magnet or with a U, 83 quadrupole couplings lay typically 10% from the measured ones, but small ones can be far off, and in four salts with nearly degenerate d orbitals Fe's Mössbauer splittings were mostly 1.6 to 3 times too large."}, "notes": ["The gradients are for atoms at rest. Vzz is the tensor's principal value of largest size. A coupling is the size of eQVzz/h, for the isotope's tabulated quadrupole moment Q (Stone, IAEA, INDC(NDS)-0833, 2021). A site's number counts its element's sites in the structure's order.", "The remaining notes are on the crystal's structure and ground state.", "r²SCAN can give a metal moments that are too large, or that the real one lacks, and can choose the wrong order."], "caution": "Some of these results are doubtful; see the notes after them.", "structure": {"cell": {"a": 3.758, "c": 18.806}, "sites": [["Y", "2g", 0, 0, 0.1042], ["Y", "2g", 0, 0, 0.3123], ["Mg", "1c", 0.5, 0.5, 0], ["Mg", "2h", 0.5, 0.5, 0.2079], ["Mg", "2h", 0.5, 0.5, 0.4134], ["Zr", "1b", 0, 0, 0.5]], "relaxed_in": "r²SCAN", "starting_structure": "a calculated one from the Alexandria database"}, "values": {"sites": {"Y1": {"Vzz_1e21_V_per_m2": -0.81, "asymmetry": 0.25}, "Y2": {"Vzz_1e21_V_per_m2": -1.39, "asymmetry": 0.24}, "Mg1": {"Vzz_1e21_V_per_m2": -0.11, "asymmetry": 0.01, "Vzz_axis": "along c", "isotope": "25Mg", "quadrupole_coupling_size_MHz": 0.508, "highest_NQR_line_MHz": 0.152}, "Mg2": {"Vzz_1e21_V_per_m2": -0.08, "asymmetry": 0.35, "Vzz_axis": "at 45° to its shortest bond (to Y)", "isotope": "25Mg", "quadrupole_coupling_size_MHz": 0.387, "highest_NQR_line_MHz": 0.113}, "Mg3": {"Vzz_1e21_V_per_m2": 0.07, "asymmetry": 0.42, "Vzz_axis": "towards a neighbouring Mg", "isotope": "25Mg", "quadrupole_coupling_size_MHz": 0.353, "highest_NQR_line_MHz": 0.103}, "Zr": {"Vzz_1e21_V_per_m2": 2.21, "asymmetry": 0.98, "isotope": "91Zr", "quadrupole_coupling_size_MHz": 9.4, "highest_NQR_line_MHz": 2.5}}}, "ground_state": {"method": "r²SCAN", "program": "dft", "energy_above_hull_meV_per_atom": 39, "magnetic_order": "ferrimagnetic", "kind_of_order_is_decided_in_this_method": false}, "notes_on_the_results": {"notes": ["At Mg2, a coarser mesh of k-points changes the gradient by 10%.", "At Mg3, a coarser mesh of k-points changes the gradient by 8%.", "At Y1, Y2 and Zr, a coarser mesh of k-points may change the gradient by up to a quarter, or by 0.04 × 10²¹ V/m² where it is small.", "The gradients are those of the magnetic state, whose order, uneven filling of the orbitals or slight distortion can give a site a gradient or an asymmetry that the structure's symmetry forbids. Where it makes a site's atoms differ, the largest is given. Vzz runs from −0.81 to −0.75 at Y1, from −1.39 to −1.33 at Y2 and from +2.10 to +2.21 at Zr. An NQR line leaves out the hyperfine field of that order, which would split it.", "Where the asymmetry is near 1, Vzz's sign and axis say little.", "The remaining notes are on the crystal's structure and ground state.", "The magnetic order is undecided, since the lowest states are too close to rank with confidence.", "In its magnetic order, a distortion strains the crystal by up to 0.2%, which is averaged out in the structure that is given."]}, "run_times": {"this_property": ["r²SCAN single point with electric field gradients, 2 runs (20 atoms, spin-polarised): 2.0 min (160 k-points) and 4.6 min (360 k-points) on 16 vCPUs (AMD EPYC)."]}}